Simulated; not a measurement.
{"formula": "Nb4VW3", "space_group": "Pmmm", "property": "electric field gradients and quadrupole couplings", "method": {"name": "r²SCAN", "program": "dft", "known_error": "In our tests on 74 crystals, none a known magnet or with a U, 83 quadrupole couplings lay typically 10% from the measured ones, but small ones can be far off, and in four salts with nearly degenerate d orbitals Fe's Mössbauer splittings were mostly 1.6 to 3 times too large."}, "notes": ["The gradients are for atoms at rest. Vzz is the tensor's principal value of largest size. A coupling is the size of eQVzz/h, for the isotope's tabulated quadrupole moment Q (Stone, IAEA, INDC(NDS)-0833, 2021). A site's number counts its element's sites in the structure's order.", "Spin–orbit coupling is left out, which can move the gradients at and beside W. In our tests it moved some heavy elements' by next to nothing, and Bi's in Bi₂Se₃ by over half.", "We haven't compared a gradient at W1 and W2 with measurement, so the known error doesn't cover it.", "The gradients are those of the magnetic state, whose order, uneven filling of the orbitals or slight distortion can give a site a gradient or an asymmetry that the structure's symmetry forbids. Where it makes a site's atoms differ, the largest is given. An NQR line leaves out the hyperfine field of that order, which would split it.", "The remaining notes are on the crystal's structure and ground state.", "A non-collinear magnetic order, of which none was calculated, may be lower.", "r²SCAN can give a metal moments that are too large, or that the real one lacks, and can choose the wrong order."], "caution": "Some of these results are doubtful; see the notes after them.", "structure": {"cell": {"a": 3.224, "b": 4.553, "c": 9.104}, "sites": [["Nb", "1a", 0, 0, 0], ["Nb", "1c", 0, 0, 0.5], ["Nb", "2r", 0, 0.5, 0.25], ["V", "1f", 0.5, 0.5, 0], ["W", "1h", 0.5, 0.5, 0.5], ["W", "2s", 0.5, 0, 0.2465]], "relaxed_in": "r²SCAN", "starting_structure": "a calculated one from the Alexandria database"}, "values": {"sites": {"Nb1": {"Vzz_1e21_V_per_m2": 5.08, "asymmetry": 0.75, "Vzz_axis": "along b", "isotope": "93Nb", "quadrupole_coupling_size_MHz": 39.3, "highest_NQR_line_MHz": 6.24}, "Nb2": {"Vzz_1e21_V_per_m2": 0.63, "asymmetry": 0.47, "Vzz_axis": "along a", "isotope": "93Nb", "quadrupole_coupling_size_MHz": 4.91, "highest_NQR_line_MHz": 0.803}, "Nb3": {"Vzz_1e21_V_per_m2": -2.47, "asymmetry": 0.93, "Vzz_axis": "along b", "isotope": "93Nb", "quadrupole_coupling_size_MHz": 19.1, "highest_NQR_line_MHz": 2.95}, "V": {"Vzz_1e21_V_per_m2": -0.43, "asymmetry": 0.08, "isotope": "51V", "quadrupole_coupling_size_MHz": 0.539, "highest_NQR_line_MHz": 0.115}, "W1": {"Vzz_1e21_V_per_m2": -2.66, "asymmetry": 0.46}, "W2": {"Vzz_1e21_V_per_m2": -2.13, "asymmetry": 0.23}}}, "ground_state": {"method": "r²SCAN", "program": "dft", "energy_above_hull_meV_per_atom": 45, "magnetic_order": "antiferromagnetic", "kind_of_order_is_decided_in_this_method": false}, "notes_on_the_results": {"notes": ["At Nb2, a coarser mesh of k-points changes the gradient by 12%.", "At Nb3, a coarser mesh of k-points changes the gradient by 6%.", "By Löwdin's projections, Nb1's d orbitals hold 4.43 electrons, and dxy + dx²−y² − (dxz + dyz)/2 − dz² is +0.08, with z along the axis of Vzz; Nb2's d orbitals hold 4.35 electrons, and dxy + dx²−y² − (dxz + dyz)/2 − dz² is 0.00, with z along the axis of Vzz; Nb3's d orbitals hold 4.38 electrons, and dxy + dx²−y² − (dxz + dyz)/2 − dz² is −0.02, with z along the axis of Vzz. These counts move charge from anions to cations, so they compare only between sites with like neighbours, and to about 0.03 electron. A positive imbalance makes Vzz more positive, but uneven p orbitals, which aren't counted, often outweigh it.", "At V, W1 and W2, a coarser mesh of k-points may change the gradient by up to a quarter, or by 0.04 × 10²¹ V/m² where it is small.", "Where the asymmetry is near 1, Vzz's sign and axis say little.", "The remaining notes are on the crystal's structure and ground state.", "The magnetic order is undecided, since the lowest states are too close to rank with confidence."]}, "run_times": {"this_property": ["r²SCAN single point with electric field gradients, 2 runs (16 atoms, spin-polarised): 86 s (320 k-points) and 2.0 min (700 k-points) on 16 vCPUs (Intel Xeon).", "r²SCAN single point (16 atoms, 320 k-points, spin-polarised): 30 s on 16 vCPUs (AMD EPYC).", "Together these used 63 vCPU-minutes."]}}